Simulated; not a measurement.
{"formula": "C5H22B11NSn", "space_group": "P-1", "property": "band gap", "method": {"name": "HSE06, without phonons or spin–orbit coupling, but for the values that name the coupling", "program": "dft", "known_error": "In our tests on crystals of molecules or rare-gas atoms, HSE06's gap was 2 to 4.6 eV narrower than our G₀W₀'s and 3.8 narrower than one measured band gap, though 0.3 above one edge of absorption."}, "notes": ["The change that spin–orbit coupling makes to the gap is from HSE06 made self-consistent with it.", "Coordinates of k are in the reciprocal axes of the conventional cell."], "structure": {"cell": {"a": 7.001, "b": 9.484, "c": 11.275, "alpha": 86.33, "beta": 87.89, "gamma": 70.28}, "sites": [["N", "2i", 0.0985, 0.1189, 0.2039], ["H", "2i", 0.0431, 0.5896, 0.8776], ["H", "2i", 0.0359, 0.8392, 0.0885], ["H", "2i", 0.0977, 0.1115, 0.657], ["H", "2i", 0.0858, 0.3429, -0.0125], ["H", "2i", 0.0922, 0.5739, 0.2631], ["H", "2i", 0.117, 0.8646, 0.6618], ["H", "2i", 0.1188, 0.6904, 0.7273], ["H", "2i", 0.1274, 0.2453, 0.4653], ["H", "2i", 0.2142, 0.4005, 0.0942], ["H", "2i", 0.1786, 0.4044, 0.393], ["H", "2i", 0.19, 0.651, 0.4986], ["H", "2i", 0.2018, 0.9851, 0.465], ["H", "2i", 0.2504, 0.9207, 0.8518], ["H", "2i", 0.2612, 0.7421, 0.9143], ["H", "2i", 0.2475, 0.3478, 0.812], ["H", "2i", 0.3397, 0.2168, 0.3649], ["H", "2i", 0.3334, 0.1224, 0.0972], ["H", "2i", 0.4175, 0.7551, 0.7905], ["H", "2i", 0.4255, 0.5702, 0.0823], ["H", "2i", 0.4354, 0.8886, 0.0508], ["H", "2i", 0.4556, 0.013, 0.7254], ["H", "2i", 0.4746, 0.5552, 0.6719], ["Sn", "2i", 0.4323, 0.2858, 0.5717], ["B", "2i", 0.0779, 0.8394, 0.3166], ["B", "2i", 0.1571, 0.8083, 0.1659], ["B", "2i", 0.1907, 0.654, 0.2693], ["B", "2i", 0.206, 0.9514, 0.24], ["B", "2i", 0.248, 0.7001, 0.4096], ["B", "2i", 0.2565, 0.8954, 0.3905], ["B", "2i", 0.3863, 0.6522, 0.1625], ["B", "2i", 0.3939, 0.838, 0.144], ["B", "2i", 0.4171, 0.3009, 0.7744], ["B", "2i", 0.4485, 0.5767, 0.3086], ["B", "2i", 0.4628, 0.895, 0.2771], ["C", "2i", 0.1018, 0.3453, 0.0836], ["C", "2i", 0.1061, 0.8047, 0.7461], ["C", "2i", 0.1841, 0.1887, 0.1299], ["C", "2i", 0.243, 0.2899, 0.4297], ["C", "2i", 0.2682, 0.8061, 0.8314]], "relaxed_in": "r²SCAN+rVV10", "starting_structure": "a measured one from the Crystallography Open Database"}, "values": {"band_gap_eV": 4.52, "gap_type": "indirect", "valence_top_at": "zone-boundary point k = (0, 0.5, 0)", "conduction_bottom_at": "zone-boundary point k = (0, 0.5, 0.5)", "least_direct_gap_eV": 4.55, "least_direct_gap_at": "zone-boundary point k = (0, 0.5, 0.5)", "band_gap_with_spin_orbit_eV": 4.49, "gap_type_with_spin_orbit": "indirect, but nearly direct", "least_direct_gap_with_spin_orbit_eV": 4.51}, "ground_state": {"method": "r²SCAN+rVV10", "program": "dft", "energy_above_hull_meV_per_atom": 126, "band_gap_eV": 3.67, "band_gap_with_spin_orbit_eV": 3.64, "magnetic_order": "none"}, "notes_on_the_results": {"notes": ["At their nearest, the two edges' k-points lie 0.28 Å⁻¹ apart.", "The remaining notes are on the crystal's structure and ground state.", "Its volume ends 5% smaller than in the measured structure from which it began. The calculation leaves out thermal and zero-point expansion."]}, "run_times": {"this_property": ["HSE06 single point with band energies, 2 runs (80 atoms): 25 s (8 k-points, bands at 1 k-point) and 45 s (12 k-points, bands at 7 k-points) on 32 vCPUs (Intel Xeon).", "HSE06+SOC single point with band energies (80 atoms, 8 k-points, bands at 1 k-point): 2.2 min on 32 vCPUs (Intel Xeon).", "Together these used 1.8 vCPU-hours."]}}